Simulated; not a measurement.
{"formula": "C9H13ClN2O2", "space_group": "P-1", "property": "orbital make-up of the electronic states", "method": {"name": "r²SCAN+rVV10, with Löwdin's projections of the states", "program": "our DFT code", "known_error": "In our tests on 61 crystals, our DFT code and VASP agreed within 0.05 eV on a centre and 1 point on a share nine times in ten, but another choice of orbitals often changes a share by 10 to 60% of itself, and typically moves a centre by 0.1 eV, or by 0.3 for an early metal's d and 0.7 for a metal's p."}, "notes": ["Our DFT code projects the states on free atoms' orbitals, made orthogonal by Löwdin's method, and our own script averages over energy, so counts and shares are approximate.", "A shell's centre is the mean energy of the middle 80% of its filled states, over all its element's atoms, and its marks are the means around their 10% and 90% points. Its count includes its share of the bonds, so a formally empty shell has one too.", "Energies are from the valence-band top, and states are counted down to −12 eV. A shell may have gaps between its marks, so its centre is a mean and needn't be a level. Weight in a distant band can pull a mark far out, and the centre too.", "The shares of the highest filled and the lowest empty state are means over any states that are degenerate with them. Those within 0.3 eV can differ, since a flatter band nearby can outweigh that state.", "The rest of the states lies in shells that aren't named, such as most elements' outer s, or in no orbital, as between the atoms."], "caution": "Some of these results are doubtful; see the notes after them.", "values": {"filled_shells": {"C 2p": {"electrons_per_atom": 2.6, "centre_eV": -5.43, "lower_mark_eV": -9.2, "upper_mark_eV": -1.8}, "H 1s": {"electrons_per_atom": 0.5, "centre_eV": -7.01, "lower_mark_eV": -9.7, "upper_mark_eV": -4.2}, "O 2p": {"electrons_per_atom": 5.0, "centre_eV": -5.01, "lower_mark_eV": -8.4, "upper_mark_eV": -2.5}, "N 2p": {"electrons_per_atom": 3.6, "centre_eV": -6.3, "lower_mark_eV": -10.2, "upper_mark_eV": -1.3}, "Cl 3p": {"electrons_per_atom": 5.7, "centre_eV": -1.85, "lower_mark_eV": -2.6, "upper_mark_eV": -1.7}}, "shares_within_0.3_eV_of_the_valence_band_top_percent": {"C 2p": 64, "N 2p": 34, "Cl 3p": 1, "the rest": 1}, "shares_within_0.3_eV_of_the_conduction_band_bottom_percent": {"C 2p": 75, "N 2p": 21, "the rest": 3}, "shares_of_the_highest_filled_state_percent": {"C 2p": 66, "N 2p": 31, "Cl 3p": 1, "the rest": 1}, "shares_of_the_lowest_empty_state_percent": {"C 2p": 75, "N 2p": 21, "the rest": 4}}, "structure": {"cell": {"a": 6.57, "b": 8.468, "c": 9.714, "alpha": 104.99, "beta": 100.01, "gamma": 99.15}, "sites": [["C", "2i", 0.1243, 0.2777, 0.274], ["C", "2i", 0.1532, 0.2254, 0.3975], ["C", "2i", 0.1658, 0.4471, 0.2816], ["C", "2i", 0.2255, 0.3462, 0.5353], ["C", "2i", 0.2401, 0.5725, 0.4152], ["C", "2i", 0.254, 0.3031, 0.6672], ["C", "2i", 0.2704, 0.5189, 0.544], ["C", "2i", 0.3221, 0.4243, 0.8], ["C", "2i", 0.3672, 0.5916, 0.8027], ["H", "2i", 0.0663, 0.1866, 0.1673], ["H", "2i", 0.1204, 0.0936, 0.3905], ["H", "2i", 0.1445, 0.1204, 0.9343], ["H", "2i", 0.1382, 0.4837, 0.1819], ["H", "2i", 0.2214, 0.1718, 0.6617], ["H", "2i", 0.2432, 0.7653, 0.3263], ["H", "2i", 0.2488, -0.0008, 0.0045], ["H", "2i", 0.3191, 0.8294, 0.5163], ["H", "2i", 0.34, 0.3924, 0.9017], ["H", "2i", 0.3564, 0.0063, 0.8053], ["H", "2i", 0.38, 0.7618, 0.6906], ["H", "2i", 0.4246, 0.6949, 0.9023], ["H", "2i", 0.431, 0.9766, 0.2422], ["O", "2i", 0.2787, 0.0844, 0.9549], ["O", "2i", 0.4209, 0.9637, 0.7212], ["N", "2i", 0.283, 0.7361, 0.4211], ["N", "2i", 0.3418, 0.633, 0.679], ["Cl", "2i", 0.147, 0.8072, 0.1055]], "relaxed_in": "r²SCAN+rVV10", "starting_structure": "a measured one from the Crystallography Open Database"}, "ground_state": {"method": "r²SCAN+rVV10", "program": "our DFT code", "energy_above_hull_meV_per_atom": 134, "magnetic_order": "none"}, "notes_on_the_results": {"notes": ["What a shell has below the lowest energy that is counted, as in the 2s bands of N, O and F, is left out, so its count can be short. That limit may run through a band here, so the marks and centres of N 2p may depend on it.", "The remaining notes are on the crystal's structure and ground state.", "Its volume ends 5% smaller than in the measured structure from which it began. The calculation leaves out thermal and zero-point expansion.", "In our tests on crystals of molecules, so narrow a gap in r²SCAN+rVV10 was typically 25 to 40% narrower than HSE06's, which may itself be too narrow."]}, "run_times": {"this_property": ["Our DFT code, r²SCAN+rVV10 single point with density of states (54 atoms, 48 k-points, 378-point k-mesh for the density of states): 2.2 min on 16 vCPUs (Intel Xeon)."]}}